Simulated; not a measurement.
{"material": "amorphous La₀.₈Sm₀.₂O₁.₅ on 4H-SiC", "family": "amorphous insulators on GaN and silicon carbide", "design": {"channel": "4H-SiC", "host": "La", "guest": "Sm", "share": 0.2, "nitrogen": 0}, "what": "one periodic stack of amorphous La₀.₈Sm₀.₂O₁.₅ and 4H-SiC(0001), with two interfaces", "formula": "La27Sm7C120H24O63Si120", "method": "Quenched from the melt with the learned potential PET-MAD, and partly relaxed in r²SCAN (our DFT code) with the channel's inner planes held. The barriers use this stack's line-up, HSE06 edges for the channel, and dielectric-dependent PBE0 edges for the vibrating glass. The channel is two mirrored halves, whose backs are capped with hydrogen and face each other across a gap.", "check_against_measurements": {"summary": "Barriers for holes were compared with 18 photoemission values from three groups, mostly of simple oxides on GaN. A change of insulator within one group's values was 0.63 eV off, against 1.03 eV for predicting no change, but among the metal oxides alone it was hardly better than predicting no change. Barriers for electrons failed the same check (1.6 eV off, no better than no change), and oxynitrides, the interface's own dipole and the other properties are unchecked.", "properties": {"barrier for holes": {"bar": "missed, with an error in a change of 0.63 eV, where 0.5 was allowed and predicting no change gives 1.03", "least_change_taken_as_resolved": "0.65 eV"}}, "failed": {"barrier for electrons": "an error in a change of 1.63 eV, against a bar of 0.50 and 1.60 for predicting no change"}}, "known_limit": "Against 12 measured cases on GaN and SiC, ten of this method's conduction edges were within about 0.8 eV, as often high as low. MgO's was about 3 eV too low, and that of an oxide of Al and Ti 1.5 eV too high. So a change in the barrier for electrons between insulators was no better than predicting none. Where our DFT code holds a lanthanide's 4f shell in the core, it uses pslibrary's PAW files with an added f projector. That projector was set by agreement with VASP, so a repeat in VASP isn't wholly independent.", "caveats": ["The learned potential treated Sm as Y. DFT has Sm with its 4f shell in the core, so the edges leave out any 4f levels.", "By our own rule, a cell is partly crystallised if its cations' strongest Bragg peak is over half a perfect crystal's. Glassy ones have 0.15 to 0.4 of it, and some lie between.", "The hybrid's gaps of these glasses can miss those of real films by about 2 eV either way. Silica's is 9.9 eV against a measured 8.9 (Afanas'ev and Stesmans, 2000), and MgO's barriers on GaN are 2.3 eV for holes and 0.1 for electrons, against a measured 1.2 and 2.8 (Supardan and colleagues, 2019)."], "caution": "Some of these results are doubtful; see the notes after them.", "quench_ps": 13.8, "partly_crystallised": false, "strongest_bragg_peak_of_the_cations": 0.412, "barriers_ev": {"electrons": -0.072, "holes": 2.204}, "r2scan_gap_at_one_k_point_ev": 1.223, "largest_force_left_ev_angstrom": 0.236, "structure_from_learned_potential": {"lattice_angstrom": [[9.228, 5.328, 0.0], [-9.228, 5.328, 0.0], [0.0, 0.0, 46.247]], "sites_fractional": [["Si", 0.9966, 0.5013, 0.5931], ["Si", 0.1634, 0.8303, 0.5934], ["Si", 0.9949, 0.9961, 0.594], ["Si", 0.1656, 0.3306, 0.587], ["Si", 0.3226, 0.6587, 0.5919], ["Si", 0.3331, 0.1654, 0.5926], ["Si", 0.495, 0.4996, 0.593], ["Si", 0.6601, 0.8292, 0.5921], ["Si", 0.4959, 0.9948, 0.5943], ["Si", 0.6637, 0.3324, 0.5952], ["Si", 0.8281, 0.6662, 0.5933], ["Si", 0.8302, 0.1639, 0.5941], ["C", 0.1611, 0.6643, 0.5783], ["C", 0.3315, 0.998, 0.5794], ["C", 0.1632, 0.1612, 0.5788], ["C", 0.331, 0.498, 0.5773], ["C", 0.4929, 0.8281, 0.5791], ["C", 0.4991, 0.3337, 0.5797], ["C", 0.6622, 0.6642, 0.5786], ["C", 0.83, 0.9982, 0.5795], ["C", 0.664, 0.1654, 0.5804], ["C", 0.829, 0.4984, 0.5799], ["C", 0.9965, 0.8318, 0.5793], ["C", 0.9968, 0.3324, 0.5792], ["Si", 0.1655, 0.6666, 0.5381], ["Si", 0.3333, 0.9995, 0.5387], ["Si", 0.166, 0.1652, 0.5378], ["Si", 0.3336, 0.5, 0.5372], ["Si", 0.4986, 0.8327, 0.5384], ["Si", 0.5007, 0.3335, 0.5387], ["Si", 0.6661, 0.6661, 0.5382], ["Si", 0.8326, 0.9996, 0.5386], ["Si", 0.6659, 0.1665, 0.5391], ["Si", 0.8323, 0.4997, 0.5388], ["Si", 0.9992, 0.833, 0.5387], ["Si", 0.9992, 0.3333, 0.538], ["C", 0.1667, 0.5, 0.5246], ["C", 0.3333, 0.8333, 0.5246], ["C", 0.1667, 1.0, 0.5246], ["C", 0.3333, 0.3333, 0.5246], ["C", 0.5, 0.6667, 0.5246], ["C", 0.5, 0.1667, 0.5246], ["C", 0.6667, 0.5, 0.5246], ["C", 0.8333, 0.8333, 0.5246], ["C", 0.6667, 1.0, 0.5246], ["C", 0.8333, 0.3333, 0.5246], ["C", 0.0, 0.6667, 0.5246], ["C", 0.0, 0.1667, 0.5246], ["Si", 0.1667, 0.5, 0.4837], ["Si", 0.3333, 0.8333, 0.4837], ["Si", 0.1667, 1.0, 0.4837], ["Si", 0.3333, 0.3333, 0.4837], ["Si", 0.5, 0.6667, 0.4837], ["Si", 0.5, 0.1667, 0.4837], ["Si", 0.6667, 0.5, 0.4837], ["Si", 0.8333, 0.8333, 0.4837], ["Si", 0.6667, 1.0, 0.4837], ["Si", 0.8333, 0.3333, 0.4837], ["Si", 0.0, 0.6667, 0.4837], ["Si", 0.0, 0.1667, 0.4837], ["C", 0.1667, 0.6667, 0.47], ["C", 0.3333, 0.0, 0.47], ["C", 0.1667, 0.1667, 0.47], ["C", 0.3333, 0.5, 0.47], ["C", 0.5, 0.8333, 0.47], ["C", 0.5, 0.3333, 0.47], ["C", 0.6667, 0.6667, 0.47], ["C", 0.8333, 0.0, 0.47], ["C", 0.6667, 0.1667, 0.47], ["C", 0.8333, 0.5, 0.47], ["C", 0.0, 0.8333, 0.47], ["C", 0.0, 0.3333, 0.47], ["Si", 0.1667, 0.6667, 0.4292], ["Si", 0.3333, 0.0, 0.4292], ["Si", 0.1667, 0.1667, 0.4292], ["Si", 0.3333, 0.5, 0.4292], ["Si", 0.5, 0.8333, 0.4292], ["Si", 0.5, 0.3333, 0.4292], ["Si", 0.6667, 0.6667, 0.4292], ["Si", 0.8333, 0.0, 0.4292], ["Si", 0.6667, 0.1667, 0.4292], ["Si", 0.8333, 0.5, 0.4292], ["Si", 0.0, 0.8333, 0.4292], ["Si", 0.0, 0.3333, 0.4292], ["C", 1.0, 0.5, 0.4157], ["C", 0.1667, 0.8333, 0.4157], ["C", 0.0, 0.0, 0.4157], ["C", 0.1667, 0.3333, 0.4157], ["C", 0.3333, 0.6667, 0.4157], ["C", 0.3333, 0.1667, 0.4157], ["C", 0.5, 0.5, 0.4157], ["C", 0.6667, 0.8333, 0.4157], ["C", 0.5, 1.0, 0.4157], ["C", 0.6667, 0.3333, 0.4157], ["C", 0.8333, 0.6667, 0.4157], ["C", 0.8333, 0.1667, 0.4157], ["Si", 1.0, 0.5, 0.3748], ["Si", 0.1667, 0.8333, 0.3748], ["Si", 0.0, 0.0, 0.3748], ["Si", 0.1667, 0.3333, 0.3748], ["Si", 0.3333, 0.6667, 0.3748], ["Si", 0.3333, 0.1667, 0.3748], ["Si", 0.5, 0.5, 0.3748], ["Si", 0.6667, 0.8333, 0.3748], ["Si", 0.5, 1.0, 0.3748], ["Si", 0.6667, 0.3333, 0.3748], ["Si", 0.8333, 0.6667, 0.3748], ["Si", 0.8333, 0.1667, 0.3748], ["C", 0.1667, 0.6667, 0.3612], ["C", 0.3333, 0.0, 0.3612], ["C", 0.1667, 0.1667, 0.3612], ["C", 0.3333, 0.5, 0.3612], ["C", 0.5, 0.8333, 0.3612], ["C", 0.5, 0.3333, 0.3612], ["C", 0.6667, 0.6667, 0.3612], ["C", 0.8333, 0.0, 0.3612], ["C", 0.6667, 0.1667, 0.3612], ["C", 0.8333, 0.5, 0.3612], ["C", 0.0, 0.8333, 0.3612], ["C", 0.0, 0.3333, 0.3612], ["H", 0.1667, 0.6667, 0.338], ["H", 0.3333, 0.0, 0.338], ["H", 0.1667, 0.1667, 0.338], ["H", 0.3333, 0.5, 0.338], ["H", 0.5, 0.8333, 0.338], ["H", 0.5, 0.3333, 0.338], ["H", 0.6667, 0.6667, 0.338], ["H", 0.8333, 0.0, 0.338], ["H", 0.6667, 0.1667, 0.338], ["H", 0.8333, 0.5, 0.338], ["H", 0.0, 0.8333, 0.338], ["H", 0.0, 0.3333, 0.338], ["Si", 0.0009, 0.5065, 1.0], ["Si", 0.1752, 0.8374, 0.9991], ["Si", 0.0077, 0.0029, 0.9992], ["Si", 0.1679, 0.3329, 0.9987], ["Si", 0.3299, 0.6627, 0.9986], ["Si", 0.3371, 0.167, 0.0001], ["Si", 0.4952, 0.497, 0.0005], ["Si", 0.667, 0.8337, 0.9982], ["Si", 0.5077, 0.0103, 0.9997], ["Si", 0.6679, 0.3428, 0.0007], ["Si", 0.8386, 0.6703, 0.0018], ["Si", 0.8363, 0.1716, 0.9991], ["C", 0.1692, 0.6691, 0.0135], ["C", 0.3382, 0.0022, 0.0137], ["C", 0.1699, 0.1691, 0.0133], ["C", 0.3315, 0.4997, 0.0134], ["C", 0.5004, 0.8347, 0.0114], ["C", 0.4996, 0.335, 0.0144], ["C", 0.6664, 0.6675, 0.0126], ["C", 0.835, 0.0011, 0.0118], ["C", 0.6721, 0.1745, 0.0135], ["C", 0.8358, 0.5039, 0.0147], ["C", 0.0065, 0.8369, 0.0134], ["C", 0.0028, 0.3373, 0.0124], ["Si", 0.1672, 0.6671, 0.0542], ["Si", 0.334, 0.0001, 0.0544], ["Si", 0.1672, 0.1673, 0.0542], ["Si", 0.3324, 0.4996, 0.0543], ["Si", 0.4999, 0.8334, 0.0536], ["Si", 0.4996, 0.3334, 0.0547], ["Si", 0.6663, 0.667, 0.0542], ["Si", 0.8334, 1.0, 0.0537], ["Si", 0.6676, 0.1681, 0.0543], ["Si", 0.8339, 0.5004, 0.055], ["Si", 0.0018, 0.8343, 0.0544], ["Si", 0.0006, 0.334, 0.0539], ["C", 0.1667, 0.5, 0.0679], ["C", 0.3333, 0.8333, 0.0679], ["C", 0.1667, 1.0, 0.0679], ["C", 0.3333, 0.3333, 0.0679], ["C", 0.5, 0.6667, 0.0679], ["C", 0.5, 0.1667, 0.0679], ["C", 0.6667, 0.5, 0.0679], ["C", 0.8333, 0.8333, 0.0679], ["C", 0.6667, 1.0, 0.0679], ["C", 0.8333, 0.3333, 0.0679], ["C", 0.0, 0.6667, 0.0679], ["C", 0.0, 0.1667, 0.0679], ["Si", 0.1667, 0.5, 0.1089], ["Si", 0.3333, 0.8333, 0.1089], ["Si", 0.1667, 1.0, 0.1089], ["Si", 0.3333, 0.3333, 0.1089], ["Si", 0.5, 0.6667, 0.1089], ["Si", 0.5, 0.1667, 0.1089], ["Si", 0.6667, 0.5, 0.1089], ["Si", 0.8333, 0.8333, 0.1089], ["Si", 0.6667, 1.0, 0.1089], ["Si", 0.8333, 0.3333, 0.1089], ["Si", 0.0, 0.6667, 0.1089], ["Si", 0.0, 0.1667, 0.1089], ["C", 0.1667, 0.6667, 0.1225], ["C", 0.3333, 0.0, 0.1225], ["C", 0.1667, 0.1667, 0.1225], ["C", 0.3333, 0.5, 0.1225], ["C", 0.5, 0.8333, 0.1225], ["C", 0.5, 0.3333, 0.1225], ["C", 0.6667, 0.6667, 0.1225], ["C", 0.8333, 0.0, 0.1225], ["C", 0.6667, 0.1667, 0.1225], ["C", 0.8333, 0.5, 0.1225], ["C", 0.0, 0.8333, 0.1225], ["C", 0.0, 0.3333, 0.1225], ["Si", 0.1667, 0.6667, 0.1633], ["Si", 0.3333, 0.0, 0.1633], ["Si", 0.1667, 0.1667, 0.1633], ["Si", 0.3333, 0.5, 0.1633], ["Si", 0.5, 0.8333, 0.1633], ["Si", 0.5, 0.3333, 0.1633], ["Si", 0.6667, 0.6667, 0.1633], ["Si", 0.8333, 0.0, 0.1633], ["Si", 0.6667, 0.1667, 0.1633], ["Si", 0.8333, 0.5, 0.1633], ["Si", 0.0, 0.8333, 0.1633], ["Si", 0.0, 0.3333, 0.1633], ["C", 1.0, 0.5, 0.1768], ["C", 0.1667, 0.8333, 0.1768], ["C", 0.0, 0.0, 0.1768], ["C", 0.1667, 0.3333, 0.1768], ["C", 0.3333, 0.6667, 0.1768], ["C", 0.3333, 0.1667, 0.1768], ["C", 0.5, 0.5, 0.1768], ["C", 0.6667, 0.8333, 0.1768], ["C", 0.5, 1.0, 0.1768], ["C", 0.6667, 0.3333, 0.1768], ["C", 0.8333, 0.6667, 0.1768], ["C", 0.8333, 0.1667, 0.1768], ["Si", 1.0, 0.5, 0.2178], ["Si", 0.1667, 0.8333, 0.2178], ["Si", 0.0, 0.0, 0.2178], ["Si", 0.1667, 0.3333, 0.2178], ["Si", 0.3333, 0.6667, 0.2178], ["Si", 0.3333, 0.1667, 0.2178], ["Si", 0.5, 0.5, 0.2178], ["Si", 0.6667, 0.8333, 0.2178], ["Si", 0.5, 1.0, 0.2178], ["Si", 0.6667, 0.3333, 0.2178], ["Si", 0.8333, 0.6667, 0.2178], ["Si", 0.8333, 0.1667, 0.2178], ["C", 0.1667, 0.6667, 0.2314], ["C", 0.3333, 0.0, 0.2314], ["C", 0.1667, 0.1667, 0.2314], ["C", 0.3333, 0.5, 0.2314], ["C", 0.5, 0.8333, 0.2314], ["C", 0.5, 0.3333, 0.2314], ["C", 0.6667, 0.6667, 0.2314], ["C", 0.8333, 0.0, 0.2314], ["C", 0.6667, 0.1667, 0.2314], ["C", 0.8333, 0.5, 0.2314], ["C", 0.0, 0.8333, 0.2314], ["C", 0.0, 0.3333, 0.2314], ["H", 0.1667, 0.6667, 0.2546], ["H", 0.3333, 0.0, 0.2546], ["H", 0.1667, 0.1667, 0.2546], ["H", 0.3333, 0.5, 0.2546], ["H", 0.5, 0.8333, 0.2546], ["H", 0.5, 0.3333, 0.2546], ["H", 0.6667, 0.6667, 0.2546], ["H", 0.8333, 0.0, 0.2546], ["H", 0.6667, 0.1667, 0.2546], ["H", 0.8333, 0.5, 0.2546], ["H", 0.0, 0.8333, 0.2546], ["H", 0.0, 0.3333, 0.2546], ["La", 0.1169, 0.5099, 0.7955], ["La", 0.8532, 0.3444, 0.7336], ["O", 0.1054, 0.4814, 0.7443], ["O", 0.0533, 0.547, 0.8446], ["O", 0.0186, 0.0063, 0.9641], ["O", 0.4163, 0.0942, 0.6852], ["O", 0.4771, 0.5013, 0.6278], ["La", 0.6518, 0.1914, 0.7981], ["O", 0.8445, 0.6723, 0.9663], ["O", 0.5037, 0.0673, 0.8973], ["O", 0.4825, 0.4904, 0.9649], ["O", 0.5262, 0.0316, 0.9645], ["O", 0.8862, 0.4835, 0.9084], ["O", 0.0365, 0.6818, 0.7796], ["O", 0.685, 0.9323, 0.6855], ["O", 0.6614, 0.3355, 0.631], ["O", 0.4175, 0.3385, 0.8425], ["O", 0.2371, 0.9549, 0.7431], ["La", 0.6638, 0.549, 0.7263], ["La", 0.4289, 0.3713, 0.791], ["O", 0.2036, 0.2315, 0.6787], ["La", 0.2844, 0.7359, 0.8621], ["La", 0.2329, 0.9183, 0.7954], ["O", 0.9985, 0.5216, 0.9646], ["O", 0.7816, 0.64, 0.846], ["La", 0.4601, 0.7024, 0.6618], ["O", 0.3172, 0.6484, 0.963], ["La", 0.6988, 0.2438, 0.9313], ["O", 0.676, 0.2581, 0.8499], ["O", 0.9389, 0.1352, 0.74], ["O", 0.7094, 0.0022, 0.7896], ["O", 0.2128, 0.1389, 0.8824], ["O", 0.6606, 0.7183, 0.7649], ["La", 0.0009, 0.9153, 0.8621], ["La", 0.9581, 0.1058, 0.7929], ["O", 0.6249, 0.6259, 0.6822], ["O", 0.1845, 0.3156, 0.7993], ["O", 0.6666, 0.8272, 0.9611], ["La", 0.3323, 0.2934, 0.9304], ["La", 0.6867, 0.0376, 0.8661], ["O", 0.3441, 0.1657, 0.9652], ["O", 0.9945, 0.9962, 0.6293], ["La", 0.1799, 0.3076, 0.8549], ["O", 0.843, 0.1738, 0.6291], ["La", 0.4648, 0.3445, 0.6636], ["Sm", 0.0096, 0.7112, 0.9344], ["Sm", 0.8416, 0.4781, 0.8633], ["O", 0.3183, 0.7546, 0.7747], ["La", 0.8298, 0.6706, 0.7947], ["La", 0.658, 0.1359, 0.6644], ["La", 0.5356, 0.5807, 0.8674], ["O", 0.475, 0.9516, 0.8296], ["La", 0.1413, 0.7154, 0.7322], ["O", 0.8945, 0.3088, 0.7885], ["La", 0.1868, 0.3319, 0.7218], ["O", 0.2157, 0.917, 0.8499], ["O", 0.1893, 0.7071, 0.9087], ["O", 0.9097, 0.3315, 0.6845], ["O", 0.6538, 0.8215, 0.627], ["O", 0.41, 0.3496, 0.7372], ["Sm", 0.6667, 0.6271, 0.9396], ["O", 0.8693, 0.8099, 0.911], ["Sm", 0.4083, 0.133, 0.8623], ["O", 0.0049, 0.9126, 0.808], ["O", 0.5614, 0.4624, 0.9057], ["O", 0.2974, 0.6246, 0.6261], ["La", 0.0897, 0.3576, 0.6519], ["O", 0.6498, 0.3604, 0.6972], ["O", 0.1699, 0.3317, 0.9627], ["O", 0.4164, 0.156, 0.7863], ["O", 0.1625, 0.8256, 0.6279], ["O", 0.9007, 0.5764, 0.7218], ["O", 0.667, 0.3648, 0.9659], ["O", 0.9937, 0.4956, 0.6283], ["O", 0.3676, 0.5951, 0.832], ["O", 0.82, 0.6691, 0.6284], ["La", 0.7118, 0.9538, 0.7347], ["La", 0.1077, 0.4588, 0.9296], ["O", 0.6257, 0.1168, 0.7403], ["O", 0.6757, 0.4304, 0.776], ["O", 0.2724, 0.4536, 0.8948], ["La", 0.1854, 0.9874, 0.6625], ["La", 0.8723, 0.5473, 0.6652], ["La", 0.5092, 0.782, 0.7983], ["O", 0.8382, 0.1731, 0.9633], ["O", 0.3311, 0.1708, 0.6274], ["O", 0.942, 0.0914, 0.8467], ["O", 0.8311, 0.1373, 0.9051], ["La", 0.412, 0.8489, 0.9334], ["O", 0.2607, 0.5209, 0.6871], ["O", 0.1878, 0.8373, 0.9636], ["O", 0.5312, 0.796, 0.8847], ["Sm", 0.8583, 0.0002, 0.9375], ["Sm", 0.8133, 0.8388, 0.6591], ["Sm", 0.4384, 0.1482, 0.7309], ["O", 0.5007, 0.9885, 0.6292], ["O", 0.9684, 0.7956, 0.6813]]}, "structure_after_r2scan": {"lattice_angstrom": [[9.228, 5.328, 0.0], [-9.228, 5.328, 0.0], [0.0, 0.0, 46.247]], "sites_fractional": [["Si", 0.9962, 0.5028, 0.593], ["Si", 0.163, 0.8299, 0.5934], ["Si", 0.9945, 0.9953, 0.5938], ["Si", 0.1657, 0.331, 0.5828], ["Si", 0.3214, 0.6585, 0.5921], ["Si", 0.3341, 0.1656, 0.5925], ["Si", 0.4953, 0.499, 0.5928], ["Si", 0.6587, 0.8278, 0.5921], ["Si", 0.4954, 0.9939, 0.5945], ["Si", 0.6637, 0.332, 0.595], ["Si", 0.8277, 0.6658, 0.5934], ["Si", 0.8296, 0.1618, 0.5944], ["C", 0.161, 0.6646, 0.5784], ["C", 0.3312, 0.9978, 0.5796], ["C", 0.1633, 0.162, 0.579], ["C", 0.3313, 0.4984, 0.5772], ["C", 0.492, 0.8273, 0.5793], ["C", 0.4991, 0.3333, 0.5796], ["C", 0.6621, 0.6637, 0.5788], ["C", 0.8293, 0.997, 0.5797], ["C", 0.6642, 0.1647, 0.5807], ["C", 0.8287, 0.4983, 0.5799], ["C", 0.9965, 0.8315, 0.5795], ["C", 0.997, 0.3322, 0.5798], ["Si", 0.1656, 0.6671, 0.5381], ["Si", 0.3336, 0.9994, 0.5388], ["Si", 0.1661, 0.1647, 0.5373], ["Si", 0.3342, 0.5007, 0.5367], ["Si", 0.4981, 0.8326, 0.5386], ["Si", 0.5011, 0.3335, 0.5387], ["Si", 0.6663, 0.6659, 0.5383], ["Si", 0.832, 0.9988, 0.5387], ["Si", 0.6656, 0.1658, 0.5393], ["Si", 0.8323, 0.5001, 0.5388], ["Si", 0.9988, 0.8326, 0.5388], ["Si", 0.9988, 0.3334, 0.5375], ["C", 0.1667, 0.5, 0.5246], ["C", 0.3333, 0.8333, 0.5246], ["C", 0.1667, 1.0, 0.5246], ["C", 0.3333, 0.3333, 0.5246], ["C", 0.5, 0.6667, 0.5246], ["C", 0.5, 0.1667, 0.5246], ["C", 0.6667, 0.5, 0.5246], ["C", 0.8333, 0.8333, 0.5246], ["C", 0.6667, 1.0, 0.5246], ["C", 0.8333, 0.3333, 0.5246], ["C", 0.0, 0.6667, 0.5246], ["C", 0.0, 0.1667, 0.5246], ["Si", 0.1667, 0.5, 0.4837], ["Si", 0.3333, 0.8333, 0.4837], ["Si", 0.1667, 1.0, 0.4837], ["Si", 0.3333, 0.3333, 0.4837], ["Si", 0.5, 0.6667, 0.4837], ["Si", 0.5, 0.1667, 0.4837], ["Si", 0.6667, 0.5, 0.4837], ["Si", 0.8333, 0.8333, 0.4837], ["Si", 0.6667, 1.0, 0.4837], ["Si", 0.8333, 0.3333, 0.4837], ["Si", 0.0, 0.6667, 0.4837], ["Si", 0.0, 0.1667, 0.4837], ["C", 0.1667, 0.6667, 0.47], ["C", 0.3333, 0.0, 0.47], ["C", 0.1667, 0.1667, 0.47], ["C", 0.3333, 0.5, 0.47], ["C", 0.5, 0.8333, 0.47], ["C", 0.5, 0.3333, 0.47], ["C", 0.6667, 0.6667, 0.47], ["C", 0.8333, 0.0, 0.47], ["C", 0.6667, 0.1667, 0.47], ["C", 0.8333, 0.5, 0.47], ["C", 0.0, 0.8333, 0.47], ["C", 0.0, 0.3333, 0.47], ["Si", 0.1667, 0.6667, 0.4292], ["Si", 0.3333, 0.0, 0.4292], ["Si", 0.1667, 0.1667, 0.4292], ["Si", 0.3333, 0.5, 0.4292], ["Si", 0.5, 0.8333, 0.4292], ["Si", 0.5, 0.3333, 0.4292], ["Si", 0.6667, 0.6667, 0.4292], ["Si", 0.8333, 0.0, 0.4292], ["Si", 0.6667, 0.1667, 0.4292], ["Si", 0.8333, 0.5, 0.4292], ["Si", 0.0, 0.8333, 0.4292], ["Si", 0.0, 0.3333, 0.4292], ["C", 1.0, 0.5, 0.4157], ["C", 0.1667, 0.8333, 0.4157], ["C", 0.0, 0.0, 0.4157], ["C", 0.1667, 0.3333, 0.4157], ["C", 0.3333, 0.6667, 0.4157], ["C", 0.3333, 0.1667, 0.4157], ["C", 0.5, 0.5, 0.4157], ["C", 0.6667, 0.8333, 0.4157], ["C", 0.5, 1.0, 0.4157], ["C", 0.6667, 0.3333, 0.4157], ["C", 0.8333, 0.6667, 0.4157], ["C", 0.8333, 0.1667, 0.4157], ["Si", 1.0, 0.5, 0.3748], ["Si", 0.1667, 0.8333, 0.3748], ["Si", 0.0, 0.0, 0.3748], ["Si", 0.1667, 0.3333, 0.3748], ["Si", 0.3333, 0.6667, 0.3748], ["Si", 0.3333, 0.1667, 0.3748], ["Si", 0.5, 0.5, 0.3748], ["Si", 0.6667, 0.8333, 0.3748], ["Si", 0.5, 1.0, 0.3748], ["Si", 0.6667, 0.3333, 0.3748], ["Si", 0.8333, 0.6667, 0.3748], ["Si", 0.8333, 0.1667, 0.3748], ["C", 0.1667, 0.6667, 0.3612], ["C", 0.3333, 0.0, 0.3612], ["C", 0.1667, 0.1667, 0.3612], ["C", 0.3333, 0.5, 0.3612], ["C", 0.5, 0.8333, 0.3612], ["C", 0.5, 0.3333, 0.3612], ["C", 0.6667, 0.6667, 0.3612], ["C", 0.8333, 0.0, 0.3612], ["C", 0.6667, 0.1667, 0.3612], ["C", 0.8333, 0.5, 0.3612], ["C", 0.0, 0.8333, 0.3612], ["C", 0.0, 0.3333, 0.3612], ["H", 0.1667, 0.6667, 0.338], ["H", 0.3333, 0.0, 0.338], ["H", 0.1667, 0.1667, 0.338], ["H", 0.3333, 0.5, 0.338], ["H", 0.5, 0.8333, 0.338], ["H", 0.5, 0.3333, 0.338], ["H", 0.6667, 0.6667, 0.338], ["H", 0.8333, 0.0, 0.338], ["H", 0.6667, 0.1667, 0.338], ["H", 0.8333, 0.5, 0.338], ["H", 0.0, 0.8333, 0.338], ["H", 0.0, 0.3333, 0.338], ["Si", 0.0012, 0.5064, 0.0005], ["Si", 0.1772, 0.8372, 0.0003], ["Si", 0.0096, 0.0029, 0.9991], ["Si", 0.1678, 0.3324, 0.9996], ["Si", 0.3275, 0.6592, 0.9999], ["Si", 0.3397, 0.1665, 0.0008], ["Si", 0.4964, 0.4966, 0.9995], ["Si", 0.6648, 0.8312, 0.9983], ["Si", 0.5055, 0.006, 0.9999], ["Si", 0.6693, 0.3419, 0.001], ["Si", 0.8398, 0.6723, 0.0017], ["Si", 0.8368, 0.1698, 0.9987], ["C", 0.1685, 0.6678, 0.0143], ["C", 0.3394, 0.0021, 0.0145], ["C", 0.1713, 0.1686, 0.0134], ["C", 0.3332, 0.4981, 0.0137], ["C", 0.499, 0.8324, 0.012], ["C", 0.5015, 0.3355, 0.0144], ["C", 0.6665, 0.6665, 0.0125], ["C", 0.8357, 0.9998, 0.0115], ["C", 0.6716, 0.1725, 0.013], ["C", 0.836, 0.5043, 0.0147], ["C", 0.0076, 0.8375, 0.0137], ["C", 0.002, 0.3363, 0.0126], ["Si", 0.1669, 0.6668, 0.0546], ["Si", 0.3343, 0.0001, 0.0547], ["Si", 0.1673, 0.1669, 0.0542], ["Si", 0.333, 0.4992, 0.0544], ["Si", 0.4995, 0.8329, 0.0537], ["Si", 0.5, 0.3337, 0.0547], ["Si", 0.6661, 0.6663, 0.054], ["Si", 0.8336, 0.9996, 0.0535], ["Si", 0.6676, 0.168, 0.0541], ["Si", 0.8338, 0.5005, 0.0549], ["Si", 0.0019, 0.8345, 0.0544], ["Si", 0.0003, 0.3338, 0.0539], ["C", 0.1667, 0.5, 0.0679], ["C", 0.3333, 0.8333, 0.0679], ["C", 0.1667, 1.0, 0.0679], ["C", 0.3333, 0.3333, 0.0679], ["C", 0.5, 0.6667, 0.0679], ["C", 0.5, 0.1667, 0.0679], ["C", 0.6667, 0.5, 0.0679], ["C", 0.8333, 0.8333, 0.0679], ["C", 0.6667, 1.0, 0.0679], ["C", 0.8333, 0.3333, 0.0679], ["C", 0.0, 0.6667, 0.0679], ["C", 0.0, 0.1667, 0.0679], ["Si", 0.1667, 0.5, 0.1089], ["Si", 0.3333, 0.8333, 0.1089], ["Si", 0.1667, 1.0, 0.1089], ["Si", 0.3333, 0.3333, 0.1089], ["Si", 0.5, 0.6667, 0.1089], ["Si", 0.5, 0.1667, 0.1089], ["Si", 0.6667, 0.5, 0.1089], ["Si", 0.8333, 0.8333, 0.1089], ["Si", 0.6667, 1.0, 0.1089], ["Si", 0.8333, 0.3333, 0.1089], ["Si", 0.0, 0.6667, 0.1089], ["Si", 0.0, 0.1667, 0.1089], ["C", 0.1667, 0.6667, 0.1225], ["C", 0.3333, 0.0, 0.1225], ["C", 0.1667, 0.1667, 0.1225], ["C", 0.3333, 0.5, 0.1225], ["C", 0.5, 0.8333, 0.1225], ["C", 0.5, 0.3333, 0.1225], ["C", 0.6667, 0.6667, 0.1225], ["C", 0.8333, 0.0, 0.1225], ["C", 0.6667, 0.1667, 0.1225], ["C", 0.8333, 0.5, 0.1225], ["C", 0.0, 0.8333, 0.1225], ["C", 0.0, 0.3333, 0.1225], ["Si", 0.1667, 0.6667, 0.1633], ["Si", 0.3333, 0.0, 0.1633], ["Si", 0.1667, 0.1667, 0.1633], ["Si", 0.3333, 0.5, 0.1633], ["Si", 0.5, 0.8333, 0.1633], ["Si", 0.5, 0.3333, 0.1633], ["Si", 0.6667, 0.6667, 0.1633], ["Si", 0.8333, 0.0, 0.1633], ["Si", 0.6667, 0.1667, 0.1633], ["Si", 0.8333, 0.5, 0.1633], ["Si", 0.0, 0.8333, 0.1633], ["Si", 0.0, 0.3333, 0.1633], ["C", 1.0, 0.5, 0.1768], ["C", 0.1667, 0.8333, 0.1768], ["C", 0.0, 0.0, 0.1768], ["C", 0.1667, 0.3333, 0.1768], ["C", 0.3333, 0.6667, 0.1768], ["C", 0.3333, 0.1667, 0.1768], ["C", 0.5, 0.5, 0.1768], ["C", 0.6667, 0.8333, 0.1768], ["C", 0.5, 1.0, 0.1768], ["C", 0.6667, 0.3333, 0.1768], ["C", 0.8333, 0.6667, 0.1768], ["C", 0.8333, 0.1667, 0.1768], ["Si", 1.0, 0.5, 0.2178], ["Si", 0.1667, 0.8333, 0.2178], ["Si", 0.0, 0.0, 0.2178], ["Si", 0.1667, 0.3333, 0.2178], ["Si", 0.3333, 0.6667, 0.2178], ["Si", 0.3333, 0.1667, 0.2178], ["Si", 0.5, 0.5, 0.2178], ["Si", 0.6667, 0.8333, 0.2178], ["Si", 0.5, 1.0, 0.2178], ["Si", 0.6667, 0.3333, 0.2178], ["Si", 0.8333, 0.6667, 0.2178], ["Si", 0.8333, 0.1667, 0.2178], ["C", 0.1667, 0.6667, 0.2314], ["C", 0.3333, 0.0, 0.2314], ["C", 0.1667, 0.1667, 0.2314], ["C", 0.3333, 0.5, 0.2314], ["C", 0.5, 0.8333, 0.2314], ["C", 0.5, 0.3333, 0.2314], ["C", 0.6667, 0.6667, 0.2314], ["C", 0.8333, 0.0, 0.2314], ["C", 0.6667, 0.1667, 0.2314], ["C", 0.8333, 0.5, 0.2314], ["C", 0.0, 0.8333, 0.2314], ["C", 0.0, 0.3333, 0.2314], ["H", 0.1667, 0.6667, 0.2546], ["H", 0.3333, 0.0, 0.2546], ["H", 0.1667, 0.1667, 0.2546], ["H", 0.3333, 0.5, 0.2546], ["H", 0.5, 0.8333, 0.2546], ["H", 0.5, 0.3333, 0.2546], ["H", 0.6667, 0.6667, 0.2546], ["H", 0.8333, 0.0, 0.2546], ["H", 0.6667, 0.1667, 0.2546], ["H", 0.8333, 0.5, 0.2546], ["H", 0.0, 0.8333, 0.2546], ["H", 0.0, 0.3333, 0.2546], ["La", 0.1183, 0.4936, 0.7972], ["La", 0.8506, 0.3415, 0.735], ["O", 0.1013, 0.4649, 0.7463], ["O", 0.0633, 0.4992, 0.8502], ["O", 0.0268, 0.0086, 0.9635], ["O", 0.4151, 0.091, 0.6849], ["O", 0.4737, 0.5007, 0.6276], ["La", 0.6485, 0.1736, 0.7983], ["O", 0.8516, 0.6835, 0.9664], ["O", 0.5003, 0.032, 0.8983], ["O", 0.485, 0.4843, 0.9637], ["O", 0.5225, 0.0191, 0.9644], ["O", 0.8546, 0.4804, 0.9113], ["O", 0.0424, 0.661, 0.7844], ["O", 0.67, 0.9311, 0.6859], ["O", 0.6614, 0.3353, 0.6309], ["O", 0.4026, 0.3257, 0.8437], ["O", 0.2442, 0.9323, 0.7445], ["La", 0.6621, 0.5434, 0.7269], ["La", 0.4246, 0.3575, 0.793], ["O", 0.2126, 0.2484, 0.6775], ["La", 0.2919, 0.7223, 0.8638], ["La", 0.2363, 0.899, 0.7964], ["O", 0.9997, 0.5232, 0.9651], ["O", 0.7756, 0.6169, 0.8447], ["La", 0.4559, 0.7037, 0.6621], ["O", 0.3073, 0.6347, 0.9647], ["La", 0.6811, 0.2121, 0.932], ["O", 0.6674, 0.2354, 0.8504], ["O", 0.9409, 0.1257, 0.7395], ["O", 0.7098, 0.989, 0.7893], ["O", 0.1886, 0.1182, 0.8848], ["O", 0.6695, 0.7103, 0.7646], ["La", 0.9942, 0.8975, 0.8609], ["La", 0.9593, 0.0904, 0.7921], ["O", 0.6188, 0.6229, 0.6833], ["O", 0.1814, 0.2997, 0.8004], ["O", 0.657, 0.8258, 0.962], ["La", 0.2964, 0.2581, 0.9317], ["La", 0.6832, 0.0195, 0.8658], ["O", 0.3532, 0.1626, 0.966], ["O", 0.9999, 0.9998, 0.6292], ["La", 0.1611, 0.2957, 0.8565], ["O", 0.8469, 0.1736, 0.6295], ["La", 0.4714, 0.3485, 0.6625], ["Sm", 0.0274, 0.7299, 0.9342], ["Sm", 0.8414, 0.4579, 0.8639], ["O", 0.3236, 0.7318, 0.7743], ["La", 0.8343, 0.654, 0.7934], ["La", 0.6575, 0.1381, 0.6639], ["La", 0.5223, 0.5486, 0.87], ["O", 0.4717, 0.9221, 0.8289], ["La", 0.1572, 0.6968, 0.731], ["O", 0.893, 0.2968, 0.7906], ["La", 0.1855, 0.3309, 0.7215], ["O", 0.2125, 0.8986, 0.8522], ["O", 0.1974, 0.6901, 0.91], ["O", 0.9176, 0.3336, 0.6852], ["O", 0.6502, 0.8198, 0.627], ["O", 0.4041, 0.3464, 0.7389], ["Sm", 0.6745, 0.5418, 0.937], ["O", 0.8749, 0.7988, 0.9078], ["Sm", 0.4055, 0.1303, 0.867], ["O", 0.0063, 0.8981, 0.8069], ["O", 0.5256, 0.3672, 0.903], ["O", 0.2932, 0.6194, 0.6263], ["La", 0.0877, 0.3636, 0.6521], ["O", 0.6563, 0.3592, 0.697], ["O", 0.1645, 0.3272, 0.9637], ["O", 0.4098, 0.1426, 0.7892], ["O", 0.1608, 0.8229, 0.6281], ["O", 0.9068, 0.5784, 0.7256], ["O", 0.673, 0.366, 0.9655], ["O", 0.9911, 0.4952, 0.6282], ["O", 0.38, 0.5812, 0.8332], ["O", 0.8191, 0.6678, 0.6287], ["La", 0.7109, 0.9474, 0.7348], ["La", 0.096, 0.4478, 0.9313], ["O", 0.6273, 0.1108, 0.7418], ["O", 0.6719, 0.411, 0.7748], ["O", 0.2722, 0.4367, 0.8966], ["La", 0.1886, 0.9874, 0.6614], ["La", 0.8777, 0.5521, 0.6653], ["La", 0.5147, 0.7641, 0.7985], ["O", 0.8385, 0.1707, 0.9629], ["O", 0.331, 0.1713, 0.6273], ["O", 0.9309, 0.0722, 0.8455], ["O", 0.8292, 0.1347, 0.9044], ["La", 0.4302, 0.8217, 0.935], ["O", 0.2496, 0.5447, 0.69], ["O", 0.1986, 0.8412, 0.9652], ["O", 0.5326, 0.7743, 0.8854], ["Sm", 0.8503, 0.9738, 0.9358], ["Sm", 0.8144, 0.8451, 0.6596], ["Sm", 0.4363, 0.1417, 0.7318], ["O", 0.4994, 0.9865, 0.6295], ["O", 0.9734, 0.794, 0.6815]]}, "definitions": "The barrier for holes is the channel's valence edge less the insulator's, and that for electrons is the insulator's conduction edge less the channel's. By our own rule, the glass's valence edge passes over one filled level for every 20 anions, which in oxides usually puts it 0.2 to 0.7 eV under the highest, and with nitrogen can put it further. Its conduction edge passes over up to as many empty levels that are spread over fewer than ten atoms.", "notes_on_the_results": {"caveats": ["Half or more of this design's stacks partly crystallised, so its mean barriers aren't those of a wholly amorphous insulator."]}, "run_times": ["r²SCAN and HSE06 on the channel's crystal in our DFT code (8 atoms): 8 s on 16 vCPUs (Intel Xeon).", "melt, quench and vibrations of the glass with PET-MAD, 6 runs (90 atoms): 1,674 to 1,742 s each on 4 vCPUs (AMD EPYC).", "r²SCAN relaxation of the glass in our DFT code, 6 runs (90 atoms): 443 to 1,576 s each on 16 vCPUs (AMD EPYC, Intel Xeon).", "levels of the glass in our DFT code, once with HSE06 and twice with dielectric-dependent PBE0, 6 runs (90 atoms): 306 to 807 s each on 16 vCPUs (AMD EPYC, Intel Xeon).", "melt and quench of the insulator on the channel with PET-MAD, 10 runs (265 atoms): 685 to 6,556 s each on 16 vCPUs (AMD EPYC, Intel Xeon).", "r²SCAN relaxation of the stack in our DFT code, 10 runs (361 atoms): 287 to 1,884 s each on 16 vCPUs (AMD EPYC, Intel Xeon)."]}